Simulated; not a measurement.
{"formula": "Y4PdTe2Se", "space_group": "P2/m", "property": "Bader charges", "method": {"name": "r²SCAN+rVV10, with Bader's analysis of the density", "program": "our DFT code", "known_error": "In our tests on over 100 crystals, our DFT code's and VASP's mean charges of an element differed by 0.01 e in the median, and by about 0.3 e at most, in perchlorates, where our DFT code's match a calculation with all the electrons."}, "notes": ["Sites are numbered by element in the order of the structure's list, and are given only where an element's atoms differ by 0.05 e or more.", "A Bader charge is not an oxidation state: in a salt it's usually smaller, and in an alloy it also counts how the atoms share the space.", "Our own script averages the atoms' charges, and gives any maximum of the density on a bond between two like atoms of a non-metal or metalloid to those atoms.", "Electrons between the atoms, as in an electride, count as an atom's unless the density has a maximum there.", "The values leave out spin–orbit coupling."], "structure": {"cell": {"a": 7.368, "b": 4.125, "c": 7.422, "beta": 109.01}, "sites": [["Y", "2m", 0.2553, 0, 0.7744], ["Y", "2n", 0.2263, 0.5, 0.2142], ["Pd", "1a", 0, 0, 0], ["Te", "1f", 0, 0.5, 0.5], ["Te", "1g", 0.5, 0, 0.5], ["Se", "1e", 0.5, 0.5, 0]], "relaxed_in": "r²SCAN+rVV10", "starting_structure": "a calculated one from the Alexandria database"}, "values": {"mean_charges_e": {"Y": 1.7, "Pd": -2.26, "Te": -1.46, "Se": -1.61}, "charges_of_unlike_sites_e": {"Te1": -1.49, "Te2": -1.43}, "mean_basin_volumes_Å3": {"Y": 16.6, "Pd": 34.8, "Te": 40.0, "Se": 32.2}}, "ground_state": {"method": "r²SCAN+rVV10", "program": "our DFT code", "energy_above_hull_meV_per_atom": 36, "magnetic_order": "none"}, "run_times": {"this_property": ["Our DFT code, r²SCAN+rVV10 single point with Bader charges (8 atoms, 384 k-points): 15 s on 16 vCPUs (AMD EPYC)."]}}